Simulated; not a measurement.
{"formula": "Sr2Pd5Au12", "space_group": "R-3m", "property": "electric field gradients and quadrupole couplings", "method": {"name": "r²SCAN", "program": "our DFT code", "known_error": "These runs use's own PAW data, which differ from the ground state's."}, "notes": ["The gradients are for atoms at rest. Vzz is the tensor's principal value of largest size. A coupling is the size of eQVzz/h, for the isotope's tabulated quadrupole moment Q (Stone, IAEA, INDC(NDS)-0833, 2021). A site's number counts its element's sites in the structure's order.", "Spin–orbit coupling is left out, which can move the gradients at and beside Au. In our tests it moved some heavy elements' by next to nothing, and Bi's in Bi₂Se₃ by over half."], "caution": "Some of these results are doubtful; see the notes after them.", "values": {"sites": {"Sr": {"Vzz_1e21_V_per_m2": 1.92, "asymmetry": 0.0, "isotope": "87Sr", "quadrupole_coupling_size_MHz": 14.2, "highest_NQR_line_MHz": 2.36}, "Pd1": {"Vzz_1e21_V_per_m2": 1.84, "asymmetry": 0.0, "isotope": "105Pd", "quadrupole_coupling_size_MHz": 29.4, "highest_NQR_line_MHz": 8.83}, "Pd2": {"Vzz_1e21_V_per_m2": 4.09, "asymmetry": 0.36, "isotope": "105Pd", "quadrupole_coupling_size_MHz": 65.3, "highest_NQR_line_MHz": 19.1}, "Au1": {"Vzz_1e21_V_per_m2": -16.5, "asymmetry": 0.22, "Vzz_axis": "at 23° to its shortest bond (to Pd)", "isotope": "197Au", "quadrupole_coupling_size_MHz": 218, "highest_NQR_line_MHz": 110}, "Au2": {"Vzz_1e21_V_per_m2": -20.5, "asymmetry": 0.59, "Vzz_axis": "at right angles to c", "isotope": "197Au", "quadrupole_coupling_size_MHz": 272, "highest_NQR_line_MHz": 144}}}, "structure": {"cell": {"a": 9.517, "c": 13.848}, "sites": [["Sr", "6c", 0, 0, 0.3331], ["Pd", "6c", 0, 0, 0.0992], ["Pd", "9d", 0.5, 0, 0.5], ["Au", "18f", 0.2999, 0, 0], ["Au", "18h", 0.1655, 0.8345, 0.1806]], "relaxed_in": "r²SCAN", "starting_structure": "a calculated one from the Alexandria database"}, "ground_state": {"method": "r²SCAN", "program": "our DFT code", "energy_above_hull_meV_per_atom": 10, "magnetic_order": "none"}, "notes_on_the_results": {"notes": ["By Löwdin's projections in our DFT code, Au1's d orbitals hold 9.75 electrons, and dxy + dx²−y² − (dxz + dyz)/2 − dz² is +0.03, with z along the axis of Vzz; Au2's d orbitals hold 9.72 electrons, and dxy + dx²−y² − (dxz + dyz)/2 − dz² is +0.03, with z along the axis of Vzz. These counts move charge from anions to cations, so they compare only between sites with like neighbours, and to about 0.03 electron. A positive imbalance makes Vzz more positive, but uneven p orbitals, which aren't counted, often outweigh it.", "The gradient at Pd1 and Pd2 is what is left of large parts that cancel. In our repeats of gradients over 0.3 × 10²¹ V/m² that passed our other checks, our DFT code's and VASP's sizes differed by over a quarter at 3 of 36 sites of Pd.", "The gradient at Au1 and Au2 is less sure than the known error says. Those of linear gold(I) were 11 to 38% too small, and those of square-planar gold(III) up to 1.9 mm/s off, most of all where the measured one is near zero.", "At Sr, Pd1 and Pd2, a coarser mesh of k-points may change the gradient by up to a quarter, or by 0.04 × 10²¹ V/m² where it is small."]}, "run_times": {"this_property": ["Our DFT code, r²SCAN single point with electric field gradients (19 atoms, 9×9×9 k-mesh): 38 s on 16 vCPUs (Intel Xeon).", "Our DFT code, r²SCAN single point with electric field gradients on a coarser k-mesh as a check (19 atoms, 7×7×7 k-mesh): 2.4 min on 4 vCPUs (Intel Xeon).", "Our DFT code, r²SCAN single point (19 atoms, 7×7×7 k-mesh): 51 s on 16 vCPUs (Intel Xeon).", "Together these used 33 vCPU-minutes."]}}